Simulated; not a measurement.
{"formula": "C7H7NS4W", "space_group": "P-1", "property": "electric field gradients and quadrupole couplings", "method": {"name": "r²SCAN+rVV10", "program": "dft", "known_error": "In our tests on 74 crystals, 83 quadrupole couplings of various elements lay typically 10% from the measured ones, and within 25% four times in five, though small ones can be far off."}, "notes": ["The gradients are for atoms at rest. Vzz is the tensor's principal value of largest size. A coupling is the size of eQVzz/h, for the isotope's tabulated quadrupole moment Q (Stone, IAEA, INDC(NDS)-0833, 2021). A site's number counts its element's sites in the structure's order.", "Spin–orbit coupling is left out, which can move the gradients at and beside W. In our tests it moved some heavy elements' by next to nothing, and Bi's in Bi₂Se₃ by over half.", "We haven't compared a gradient at W with measurement, so the known error doesn't cover it.", "Our tests had no ²H, and no ¹⁴N in a molecule. Where water or a CH₃, NH₃ or NH₄ group turns, a measured coupling is an average, and can be far smaller."], "caution": "Some of these results are doubtful; see the notes after them.", "structure": {"cell": {"a": 7.49, "b": 8.498, "c": 9.387, "alpha": 73.13, "beta": 74.86, "gamma": 64.94}, "sites": [["N", "2i", 0.0633, 0.0301, 0.2476], ["H", "2i", 0.076, 0.2909, 0.8788], ["H", "2i", 0.259, 0.6128, 0.1915], ["H", "2i", 0.2655, 0.6488, 0.8958], ["H", "2i", 0.321, 0.9808, 0.8637], ["H", "2i", 0.4095, 0.7284, 0.7329], ["H", "2i", 0.4396, 0.6714, 0.3513], ["H", "2i", 0.5054, 0.8147, 0.1877], ["W", "2i", 0.1606, 0.2237, 0.2989], ["C", "2i", 0.0368, 0.1998, 0.8444], ["C", "2i", 0.1187, 0.9168, 0.7894], ["C", "2i", 0.15, 0.7461, 0.1944], ["C", "2i", 0.1727, 0.0294, 0.8357], ["C", "2i", 0.1952, 0.8627, 0.2418], ["C", "2i", 0.259, 0.7316, 0.7818], ["C", "2i", 0.3918, 0.8083, 0.288], ["S", "2i", 0.1861, 0.6319, 0.6716], ["S", "2i", 0.1914, 0.3495, 0.4537], ["S", "2i", 0.2945, 0.3131, 0.0741], ["S", "2i", 0.3842, 0.9495, 0.4032]], "relaxed_in": "r²SCAN+rVV10", "starting_structure": "a measured one from the Crystallography Open Database"}, "values": {"sites": {"N": {"Vzz_1e21_V_per_m2": -4.21, "asymmetry": 0.27, "Vzz_axis": "at 60° to its shortest bond (to C)", "isotope": "14N", "quadrupole_coupling_size_MHz": 2.08, "highest_NQR_line_MHz": 1.7}, "H1": {"Vzz_1e21_V_per_m2": 2.76, "asymmetry": 0.04, "isotope": "2H", "quadrupole_coupling_size_MHz": 0.191, "highest_NQR_line_MHz": 0.145}, "H2": {"Vzz_1e21_V_per_m2": 2.84, "asymmetry": 0.07, "isotope": "2H", "quadrupole_coupling_size_MHz": 0.196, "highest_NQR_line_MHz": 0.151}, "H3": {"Vzz_1e21_V_per_m2": 2.65, "asymmetry": 0.03, "isotope": "2H", "quadrupole_coupling_size_MHz": 0.183, "highest_NQR_line_MHz": 0.139}, "H4": {"Vzz_1e21_V_per_m2": 2.83, "asymmetry": 0.08, "isotope": "2H", "quadrupole_coupling_size_MHz": 0.196, "highest_NQR_line_MHz": 0.15}, "H5": {"Vzz_1e21_V_per_m2": 2.67, "asymmetry": 0.05, "isotope": "2H", "quadrupole_coupling_size_MHz": 0.185, "highest_NQR_line_MHz": 0.141}, "H6": {"Vzz_1e21_V_per_m2": 2.7, "asymmetry": 0.06, "isotope": "2H", "quadrupole_coupling_size_MHz": 0.187, "highest_NQR_line_MHz": 0.143}, "H7": {"Vzz_1e21_V_per_m2": 2.66, "asymmetry": 0.03, "isotope": "2H", "quadrupole_coupling_size_MHz": 0.184, "highest_NQR_line_MHz": 0.139}, "W": {"Vzz_1e21_V_per_m2": 18.3, "asymmetry": 0.57}, "C1": {"Vzz_1e21_V_per_m2": 4.12, "asymmetry": 0.02}, "C2": {"Vzz_1e21_V_per_m2": 2.72, "asymmetry": 0.97}, "C3": {"Vzz_1e21_V_per_m2": 2.67, "asymmetry": 0.16}, "C4": {"Vzz_1e21_V_per_m2": 2.62, "asymmetry": 0.21}, "C5": {"Vzz_1e21_V_per_m2": -2.68, "asymmetry": 0.97}, "C6": {"Vzz_1e21_V_per_m2": 2.36, "asymmetry": 0.42}, "C7": {"Vzz_1e21_V_per_m2": 2.21, "asymmetry": 0.42}, "S1": {"Vzz_1e21_V_per_m2": 17.3, "asymmetry": 0.48, "isotope": "33S", "quadrupole_coupling_size_MHz": 29.1, "highest_NQR_line_MHz": 15.1}, "S2": {"Vzz_1e21_V_per_m2": 13.8, "asymmetry": 0.29, "isotope": "33S", "quadrupole_coupling_size_MHz": 23.2, "highest_NQR_line_MHz": 11.8}, "S3": {"Vzz_1e21_V_per_m2": -3.09, "asymmetry": 0.37, "isotope": "33S", "quadrupole_coupling_size_MHz": 5.19, "highest_NQR_line_MHz": 2.65}, "S4": {"Vzz_1e21_V_per_m2": 17.2, "asymmetry": 0.53, "isotope": "33S", "quadrupole_coupling_size_MHz": 28.8, "highest_NQR_line_MHz": 15.1}}}, "ground_state": {"method": "r²SCAN+rVV10", "program": "dft", "energy_above_hull_meV_per_atom": 172, "magnetic_order": "none"}, "notes_on_the_results": {"notes": ["By Löwdin's projections, N's p orbital along the axis of Vzz holds 1.47 electrons, and the two across it 1.23 each on average. These counts move charge from anions to cations, so they compare only between sites with like neighbours, and to about 0.03 electron. In our tests such counts followed large changes of a gradient, but not always those of about 10%.", "Where the asymmetry is near 1, Vzz's sign and axis say little.", "The remaining notes are on the crystal's structure and ground state.", "In our tests on crystals of molecules, so narrow a gap in r²SCAN+rVV10 was typically 25 to 40% narrower than HSE06's."]}, "run_times": {"this_property": ["r²SCAN+rVV10 single point with electric field gradients (40 atoms, 80 k-points): 22 s on 16 vCPUs (AMD EPYC).", "r²SCAN+rVV10 single point (40 atoms, 80 k-points): 35 s on 16 vCPUs (AMD EPYC).", "Together these used 15 vCPU-minutes."]}}